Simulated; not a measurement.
{"formula": "Nb3WFe8", "space_group": "P3m1", "property": "relaxed structure and formation energy", "method": {"name": "r²SCAN", "program": "dft", "known_error": "On magnetic metals in our tests, it missed measured formation enthalpies by 0.08 eV per atom and volumes by 2% on average. Its competing phases and elements may have used any of our builds. Put on one zero, their energies agreed within 0.13 meV per atom in nine of ten, but about one magnetic run in fifty ended in another state."}, "notes": ["A learned potential took the relaxation's first steps, and DFT finished it. No distortion of lower symmetry was looked for, except any that an order of spins or orbitals brings, so the crystal may be unstable against one.", "The values with spin–orbit coupling rest on a further run, with no atom moved and the spins started along c. All the others leave it out.", "The hull is built from a list of measured and predicted phases of these elements, in the same method. Most of those were relaxed by a learned potential and then loosely by DFT, which in a few left the potential's cell as it was.", "In our tests the cohesive energies of 22 transition metals missed by 0.4 eV per atom on average, and a compound carries its elements' errors in proportion.", "The states at the Fermi level are averaged over about 0.1 eV.", "A label such as Nb1 counts that element's sites, in the structure's order.", "The formation energy is relative to bcc Nb, bcc W and ferromagnetic bcc Fe.", "Our list of phases has no other structure of this formula, so none was compared.", "r²SCAN puts the magnetic metals Cr, Fe and Co too low in energy beside many of their compounds, so one that has been made can seem unstable, most of all where that element is among its competing phases. In our tests, the formation energies of CoSb, Co₂P, Zr₂Co, HfCo₂, FeGe, FeSi and Cr₃Si lay about 0.1 to 0.2 eV per atom above measured ones, but those of Pt's alloys with Cr or Fe (CrPt₃, FePt, FePt₃ and Fe₃Pt) lay about as far below.", "r²SCAN can give a metal moments that are too large, or that the real one lacks, and can choose the wrong order."], "structure": {"cell": {"a": 4.865, "c": 7.917}, "sites": [["Nb", "1a", 0, 0, 0], ["Nb", "1a", 0, 0, 0.3888], ["Nb", "1b", "1/3", "2/3", 0.5142], ["W", "1b", "1/3", "2/3", 0.8894], ["Fe", "1c", "2/3", "1/3", 0.4465], ["Fe", "1c", "2/3", "1/3", 0.947], ["Fe", "3d", 0.4973, 0.5027, 0.1967], ["Fe", "3d", 0.8355, 0.1645, 0.6979]], "relaxed_in": "r²SCAN", "before_relaxation": {"source": "a calculated one from the Alexandria database", "space_group": "P3m1", "cell": {"a": 4.766, "c": 7.843}, "sites": [["Nb", "1a", 0, 0, 0], ["Nb", "1a", 0, 0, 0.3739], ["Nb", "1b", "1/3", "2/3", 0.5134], ["W", "1b", "1/3", "2/3", 0.8785], ["Fe", "1c", "2/3", "1/3", 0.4411], ["Fe", "1c", "2/3", "1/3", 0.9421], ["Fe", "3d", 0.4967, 0.5033, 0.1906], ["Fe", "3d", 0.8358, 0.1642, 0.693]]}}, "values": {"formation_energy_eV_per_atom": 0.016, "energy_above_hull_meV_per_atom": 44, "cohesive_energy_eV_per_atom": 5.37, "band_gap_eV": 0.0, "states_at_fermi_level_per_eV_per_atom": 0.8, "unenhanced_sommerfeld_coefficient_mJ_per_K2_per_mol_of_atoms": 1.88, "density_g_per_cm3": 9.3, "volume_Å3_per_atom": 13.53, "magnetic_order": "ferromagnetic", "kind_of_order_is_decided_in_this_method": true, "net_moment_μB_per_formula_unit": 18.79, "formation_energy_with_spin_orbit_eV_per_atom": 0.017, "band_gap_with_spin_orbit_eV": 0.0, "states_at_fermi_level_with_spin_orbit_per_eV_per_atom": 0.8, "dimensions_of_bonding": 3, "is_polar": true, "nearest_neighbours_Å": {"Fe–Fe": 2.39, "Nb–Fe": 2.76, "W–Fe": 2.8}, "neighbours": {"Nb1": "12 Fe (3 at 2.76, 3 at 2.84 and 6 at 2.89 Å), 3 W at 2.94 Å and 1 Nb at 3.08 Å", "Nb2": "12 Fe (3 at 2.81, 3 at 2.85 and 6 at 2.87 Å) and 4 Nb (3 at 2.98 and 1 at 3.08 Å)", "Nb3": "12 Fe (6 at 2.83, 3 at 2.86 and 3 at 2.87 Å), 1 W at 2.97 Å and 3 Nb at 2.98 Å", "W": "12 Fe (3 at 2.80, 3 at 2.85 and 6 at 2.87 Å) and 4 Nb (3 at 2.94 and 1 at 2.97 Å)", "Fe1": "6 Fe (3 at 2.44 and 3 at 2.45 Å) and 6 Nb (3 at 2.85 and 3 at 2.86 Å) [icosahedron]", "Fe2": "6 Fe (3 at 2.43 and 3 at 2.44 Å), 3 Nb at 2.84 Å and 3 W at 2.85 Å [icosahedron]", "Fe3": "6 Fe (2 at 2.39, 2 at 2.44 and 2 at 2.47 Å), 1 W at 2.80 Å and 5 Nb (3 at 2.87 and 2 at 2.89 Å) [icosahedron]", "Fe4": "6 Fe at 2.40 to 2.46 Å, 4 Nb (1 at 2.76, 1 at 2.81 and 2 at 2.83 Å) and 2 W at 2.87 Å [icosahedron]"}, "lowest_mixture_of_other_formulas": [{"formula": "NbFe5", "space_group": "F-43m", "share_of_atoms": 0.638, "formation_energy_eV_per_atom": -0.019, "structure_is_from": "Alexandria"}, {"formula": "Nb6Fe7", "space_group": "R-3m", "share_of_atoms": 0.251, "formation_energy_eV_per_atom": -0.033, "structure_is_from": "the Materials Project"}, {"formula": "NbW3", "space_group": "Fm-3m", "share_of_atoms": 0.111, "formation_energy_eV_per_atom": -0.062, "structure_is_by_analogy": true}], "energy_above_that_mixture_meV_per_atom": 44}, "run_times": {"relaxation_and_ground_state": ["The learned potential PET-OMat, first guess at the structure, which DFT may not use (12 atoms): 8 s on 4 vCPUs (AMD EPYC).", "r²SCAN single point, 2 runs (12 atoms, spin-polarised): 35 s (75 k-points) and 85 s (320 k-points, light settings) on 4 vCPUs (AMD EPYC).", "r²SCAN relaxation, 4 runs (spin-polarised): from 16 s (12 atoms, 288 k-points, 6 steps) to 72 s (24 atoms, 128 k-points, 7 steps) on 16 vCPUs (AMD EPYC), summing to 2.5 min.", "r²SCAN single point, 9 runs (12 atoms, 320 k-points, light settings): from 18 s to 46 s (spin-polarised) on 4 vCPUs (AMD EPYC), summing to 5.1 min.", "r²SCAN single point, 16 runs (spin-polarised): from 11 s (12 atoms, 384 k-points, light settings) to 47 s (24 atoms, 192 k-points, light settings) on 16 vCPUs (AMD EPYC), summing to 7.8 min.", "r²SCAN single point with band energies (12 atoms, 800 k-points, bands at 190 k-points, spin-polarised): 37 s on 16 vCPUs (AMD EPYC).", "r²SCAN single point with density of states (12 atoms, 144 k-points, 1,152-point k-mesh for the density of states, spin-polarised): 27 s on 16 vCPUs (AMD EPYC).", "r²SCAN+SOC single point with density of states (12 atoms, 144 k-points, 1,152-point k-mesh for the density of states): 76 s on 16 vCPUs (AMD EPYC).", "Together these used 3.8 vCPU-hours."]}}